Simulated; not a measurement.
{"formula": "Bi5MnFe4O15", "space_group": "P1", "property": "Bader charges", "method": {"name": "r²SCAN+U (U = 1.7 eV on Mn and 2.5 eV on Fe), with Bader's analysis of the density", "program": "our DFT code", "known_error": "In our tests on over 100 crystals, our DFT code's and VASP's mean charges of an element differed by 0.01 e in the median, and by about 0.3 e at most, in perchlorates, where our DFT code's match a calculation with all the electrons."}, "notes": ["A Bader charge is not an oxidation state: in a salt it's usually smaller, and in an alloy it also counts how the atoms share the space.", "Our own script averages the atoms' charges, and gives any maximum of the density on a bond between two like atoms of a non-metal or metalloid to those atoms.", "The values leave out spin–orbit coupling.", "The remaining notes are on the crystal's structure and ground state.", "In our tests on oxides, the gap in r²SCAN with a U missed measured ones by 0.5 eV on average, and was about as often too wide as too narrow.", "r²SCAN+U can choose the wrong magnetic order, or give one to a crystal that really has none."], "values": {"mean_charges_e": {"Bi": 1.95, "Mn": 1.83, "Fe": 1.89, "O": -1.28}, "mean_basin_volumes_Å3": {"Bi": 17.8, "Mn": 7.8, "Fe": 7.7, "O": 12.4}}, "structure": {"cell": {"a": 5.685, "b": 9.663, "c": 12.347, "alpha": 97.81, "beta": 101.87, "gamma": 105.3}, "sites": [["Bi", "1a", 0, 0, 0], ["Bi", "1a", 0.0851, 0.9003, 0.3008], ["Bi", "1a", 0.1927, 0.8003, 0.6008], ["Bi", "1a", 0.3003, 0.7031, 0.9038], ["Bi", "1a", 0.3947, 0.5962, 0.1981], ["Bi", "1a", 0.4961, 0.4981, 0.5048], ["Bi", "1a", 0.5838, 0.3966, 0.7941], ["Bi", "1a", 0.6963, 0.3022, 0.1008], ["Bi", "1a", 0.8023, 0.1993, 0.3968], ["Bi", "1a", 0.8874, 0.0983, 0.6983], ["Mn", "1a", 0.3182, 0.2461, 0.2707], ["Mn", "1a", 0.8192, 0.7436, 0.7692], ["Fe", "1a", 0.0163, 0.5463, 0.3678], ["Fe", "1a", 0.1013, 0.4442, 0.6664], ["Fe", "1a", 0.2053, 0.3437, 0.9642], ["Fe", "1a", 0.4027, 0.1419, 0.5638], ["Fe", "1a", 0.5143, 0.049, 0.8699], ["Fe", "1a", 0.605, 0.9454, 0.1662], ["Fe", "1a", 0.7015, 0.8417, 0.4669], ["Fe", "1a", 0.9085, 0.6448, 0.0667], ["O", "1a", 0.0279, 0.6307, 0.7138], ["O", "1a", 0.0372, 0.6381, 0.2356], ["O", "1a", 0.074, 0.4792, 0.0483], ["O", "1a", 0.0935, 0.4534, 0.507], ["O", "1a", 0.0984, 0.9737, 0.5034], ["O", "1a", 0.201, 0.9017, 0.8599], ["O", "1a", 0.2207, 0.4334, 0.8337], ["O", "1a", 0.2616, 0.2726, 0.6474], ["O", "1a", 0.2586, 0.4292, 0.3149], ["O", "1a", 0.2989, 0.2613, 0.1162], ["O", "1a", 0.3061, 0.774, 0.0962], ["O", "1a", 0.3814, 0.6958, 0.4558], ["O", "1a", 0.417, 0.2384, 0.4319], ["O", "1a", 0.435, 0.2271, 0.9204], ["O", "1a", 0.4578, 0.0786, 0.2501], ["O", "1a", 0.4911, 0.0607, 0.7113], ["O", "1a", 0.4878, 0.5646, 0.6987], ["O", "1a", 0.5833, 0.5003, 0.0518], ["O", "1a", 0.6392, 0.0381, 0.0372], ["O", "1a", 0.632, 0.0239, 0.5186], ["O", "1a", 0.686, 0.875, 0.85], ["O", "1a", 0.6804, 0.853, 0.309], ["O", "1a", 0.7308, 0.3727, 0.3018], ["O", "1a", 0.7705, 0.3005, 0.6492], ["O", "1a", 0.8341, 0.8394, 0.6421], ["O", "1a", 0.8421, 0.8284, 0.1178], ["O", "1a", 0.8765, 0.6793, 0.4511], ["O", "1a", 0.8927, 0.6577, 0.9055], ["O", "1a", 0.9064, 0.1733, 0.9042], ["O", "1a", 0.9587, 0.0946, 0.2574]], "relaxed_in": "r²SCAN+U (U = 1.7 eV on Mn and 2.5 eV on Fe)", "starting_structure": "a calculated one from the Materials Project"}, "ground_state": {"method": "r²SCAN+U", "program": "our DFT code", "energy_above_hull_meV_per_atom": 16, "magnetic_order": "ferrimagnetic"}, "notes_on_the_results": {"notes": ["The remaining notes are on the crystal's structure and ground state.", "Its opposed Mn and Fe moments are equal, as in an antiferromagnet, and it counts as ferrimagnetic only because no symmetry relates their sites."]}, "run_times": {"this_property": ["Our DFT code, r²SCAN+U single point with Bader charges (50 atoms, 72 k-points, spin-polarised): 9.6 min on 16 vCPUs (Intel Xeon)."]}}